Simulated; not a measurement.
{"formula": "Sr5CaAl2O8F2", "space_group": "Fmm2", "property": "point defect", "of": {"defect": "Si on Al's site"}, "method": {"name": "HSE06 supercell at one k-point, with the atoms held where r²SCAN left them after a search in PBEsol, and corrected for its size", "program": "VASP 6.6.1, with our DFT code for the band gap and the permittivities, and pydefect 0.10.1 for the correction"}, "notes": ["Charges from +1 to −3 were calculated, in a supercell of 72 atoms whose images lie 9.5 Å apart. There, at one mean-value k-point, away from Γ, VASP relaxed 21 defect structures with PBEsol, and then, with r²SCAN, the best at each charge that the defect held. A relaxation stops, often at its first step in the second functional, once it is predicted to gain under 4 meV more in the first or 8 meV in the second, and that gain is counted. One that runs out of steps may have up to 50 meV left. The size correction (after Kumagai and Oba) uses a static permittivity of 16.1 to 17.1 by axis.", "Only the nearest neighbours are listed, so longer bonds may be left out.", "The remaining notes are on the crystal's structure and ground state.", "The gap in r²SCAN is typically 20 to 30% too narrow, by our tests."], "caution": "Some of these results are doubtful; see the notes after them.", "structure": {"cell": {"a": 9.514, "b": 11.077, "c": 9.41}, "sites": [["Sr", "4a", 0, 0, 0], ["Sr", "8b", 0.25, 0.25, 0.0903], ["Sr", "8d", 0.1678, 0, 0.3359], ["Ca", "4a", 0, 0, 0.6623], ["Al", "8c", 0, 0.2497, 0.3366], ["O", "8c", 0, 0.1471, 0.4831], ["O", "8c", 0, 0.1466, 0.1934], ["O", "16e", 0.1418, 0.1473, 0.8327], ["F", "8d", 0.2441, 0, 0.5872]], "relaxed_in": "r²SCAN", "starting_structure": "a calculated one from the Materials Project"}, "values": {"host_band_gap_eV": 5.99, "stable_charges": null, "transition_levels": [{"charges": "+1/-1", "above_valence_band_eV": null, "below_conduction_band_eV": null}]}, "ground_state": {"method": "r²SCAN", "program": "our DFT code", "energy_above_hull_meV_per_atom": 9, "magnetic_order": "none"}, "notes_on_the_results": {"notes": ["VASP then ran HSE06 on five of the defect's structures and on the perfect cell, with the atoms held. Those are the states that were stable in r²SCAN or might become so, and the hybrid hasn't tested any other charge. The valence-band top is the perfect cell's highest level, moved by r²SCAN's step from its k-point to the true top, and the gap of 6.0 eV is HSE06's by our DFT code.", "As the Fermi level rises through the gap, the defect's charge seems to go from +1 to −1. (+1/−1) isn't settled: at a charge of 0, the study in r²SCAN, with self-interaction taken out, traps its electron, and the hybrid binds it less than that study does, and by under 0.6 eV if at all, on a structure from that study. Whatever that state's energy, the charges +1 and −1 cross 5.48 eV above the valence-band top and 0.51 eV below the conduction-band bottom, so the donor level is at least that deep. The charge of −1 may not be stable at all, since the state at a charge of 0 may lie lower.", "Counting from the valence-band top, the study from r²SCAN's energies, in the same gap, has (+1/0) at 5.18 eV; (0/−1) unsettled at 5.82 eV. That study's energy at a charge of 0 isn't plain r²SCAN's, whose self-interaction tends to spread a carrier. The trapped electron's energy is taken from its orbital, as calculated in the same structure without that carrier. Not all of that study's levels are settled.", "At a charge of +1, it has 4 O at 1.65 Å, where Al had 4 O at 1.77 Å. At a charge of −1, it has 3 O at 1.70 to 1.75 Å, where Al had 4 O at 1.77 Å (of which 1 O is now 2.50 Å away), and lies 0.5 Å off the site, and one O atom has moved 0.9 Å off its site.", "With self-interaction taken out, the study in r²SCAN traps an electron 0.81 eV from the conduction-band bottom, at a charge of 0. Methods can differ by half an eV or more on such a carrier, even on one structure.", "These further numbers aren't settled. A state at a charge of 0 isn't counted, since a carrier is bound less than in r²SCAN with its self-interaction taken out. If it is counted, then by HSE06's own states, at +1, 0, −1, −2 and −3, (+1/0) lies 0.05 eV inside the conduction band.", "HSE06 often makes so wide a gap too narrow, by a few tenths of an eV or, in the widest, by over 2 eV, so levels may lie further from one edge or both than is given, and one just inside the true gap may be missed."], "on_the_method": {"known_error": "Twenty donors' levels were 0.13 eV from measured ones on average, but the eight deeper than 0.1 eV were 0.3 off and the worst 1.2."}}, "run_times": {"this_property": ["Our DFT code, r²SCAN single point (18 atoms, 36 k-points): 14 s on 4 vCPUs (Intel Xeon).", "Our DFT code, HSE06 single point with band energies (18 atoms, 3×3×3 k-mesh, bands at 2 k-points): 69 s on 16 vCPUs (Intel Xeon).", "Our DFT code, r²SCAN single point with band energies (18 atoms, 75 k-points, bands at 4 k-points): 16 s on 4 vCPUs (Intel Xeon).", "Our DFT code, r²SCAN DFPT Γ-point phonons, permittivity and Born charges with their ground state (18 atoms, 36 k-points, further k-points of its own for the field's response): 35 s on 16 vCPUs (AMD EPYC).", "pydefect, finite-size charge corrections, 33 runs: 2 to 5 s each on 4 vCPUs (AMD EPYC), summing to 82 s.", "Its runs, timed or not, include those on the perfect crystal, and the semilocal search for the defect's structures."]}}